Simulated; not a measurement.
{"formula": "SrAu9In2", "space_group": "R-3m", "property": "orbital make-up of the electronic states", "method": {"name": "r²SCAN, with Löwdin's projections of the states", "program": "our DFT code", "known_error": "In our tests on 61 crystals, our DFT code and VASP agreed within 0.05 eV on a centre and 1 point on a share nine times in ten, but another choice of orbitals often changes a share by 10 to 60% of itself, and typically moves a centre by 0.1 eV, or by 0.3 for an early metal's d and 0.7 for a metal's p."}, "notes": ["Our DFT code projects the states on free atoms' orbitals, made orthogonal by Löwdin's method, and our own script averages over energy, so counts and shares are approximate.", "A shell's centre is the mean energy of the middle 80% of its filled states, over all its element's atoms, and its marks are the means around their 10% and 90% points. Its count includes its share of the bonds, so a formally empty shell has one too.", "Energies are from the Fermi level, and states are counted down to −12 eV, or −17 for In 5s and In 5p. A shell may have gaps between its marks, so its centre is a mean and needn't be a level. Weight in a distant band can pull a mark far out, and the centre too.", "Densities of states are of both spins, and are converged to about 5%, except beside narrow peaks and in dips. Those at the Fermi level are averaged over about 0.1 eV, so beside a steep edge they take in its tail.", "The rest of the states lies in shells that aren't named, such as most elements' outer s, or in no orbital, as between the atoms. Most metals' empty p shells aren't projected on, so their neighbours' counts and shares take in part of that weight.", "The empty d shell of Sr is projected on for the shares, and not for the counts.", "The d shell of Sr is wide enough to take in part of the neighbours' states, so its weight at the Fermi level can be too high.", "These states are calculated without spin–orbit coupling, which would split Au 5d and In 5p."], "structure": {"cell": {"a": 5.646, "c": 27.086}, "sites": [["Sr", "3a", 0, 0, 0], ["Au", "3b", 0, 0, 0.5], ["Au", "6c", 0, 0, 0.3335], ["Au", "18h", 0.1644, 0.8356, 0.2481], ["In", "6c", 0, 0, 0.1449]], "relaxed_in": "r²SCAN", "starting_structure": "a calculated one from the Alexandria database"}, "values": {"filled_shells": {"Au 5d": {"electrons_per_atom": 9.7, "centre_eV": -4.59, "lower_mark_eV": -6.4, "upper_mark_eV": -2.8}, "In 5s": {"electrons_per_atom": 1.5, "centre_eV": -4.76, "lower_mark_eV": -8.0, "upper_mark_eV": -1.3}, "In 5p": {"electrons_per_atom": 2.1, "centre_eV": -3.59, "lower_mark_eV": -7.4, "upper_mark_eV": -0.3}}, "states_at_the_fermi_level_per_eV_per_atom": 0.31, "mean_states_per_eV_per_atom_in_ranges_from_the_fermi_level": {"−1.5 to 0 eV": 0.28, "−0.3 to 0 eV": 0.39, "0 to 0.3 eV": 0.34, "0 to 1.5 eV": 0.35}, "shares_at_the_fermi_level_percent": {"In 5p": 30, "Au 5d": 20, "In 5s": 8, "Sr 4d": 6, "the rest": 35}, "states_at_the_fermi_level_per_eV_per_atom_of_its_element": {"Sr 4d": 0.23, "Au 5d": 0.083, "In 5s": 0.15, "In 5p": 0.55}}, "ground_state": {"method": "r²SCAN", "program": "our DFT code", "energy_above_hull_meV_per_atom": 65, "magnetic_order": "none"}, "notes_on_the_results": {"notes": ["Within 1.5 eV of the Fermi level the density of states, per eV and atom and averaged over about 0.1 eV, is highest (0.47) at +0.35 eV. Within 1.5 eV of the Fermi level it is lowest (0.11) at −1.45 eV."]}, "run_times": {"this_property": ["Our DFT code, r²SCAN single point with density of states, 2 runs (12 atoms, 8×8×8 k-mesh, 14×14×14 k-mesh for the density of states): 48 to 60 s each on 16 vCPUs (Intel Xeon).", "Of these, the runs added for the analysis of the shells (methods run: r²SCAN) used 16 vCPU-minutes.", "Of these, the runs added for the analysis of the Fermi level (methods run: r²SCAN) used 13 vCPU-minutes.", "A calculation may also rest on runs that weren't added for it."]}}